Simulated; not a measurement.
{"formula": "ZrGe2", "space_group": "Cmcm", "property": "core-level binding energy in X-ray photoemission", "of": {"line": "Zr 3d5/2"}, "method": {"name": "HSE06 without the valence electrons' spin–orbit coupling, with a core electron lifted to the Fermi level on one atom in a supercell of 54 atoms, and the valence electrons relaxed (ΔSCF)", "program": "dft", "known_error": "In our tests without moments, this calculation in HSE06 put 15 measured lines of elements past Ti too low by 0.4 to 2.8 eV, so only differences between one element's crystals should be set against measurements."}, "notes": ["The energies are the calculation's own, with no measured line to set their scale. In the supercell, the DFT code's search for a lower state of the electrons was off. Satellites, vibrations and surfaces are left out."], "values": {"binding_energy_from_the_fermi_level_eV": 178.63, "counted_from": "the Fermi level"}, "structure": {"cell": {"a": 3.815, "b": 15.235, "c": 3.77}, "sites": [["Zr", "4c", 0, 0.1062, 0.25], ["Ge", "4c", 0, 0.4425, 0.25], ["Ge", "4c", 0, 0.7496, 0.25]], "relaxed_in": "r²SCAN", "starting_structure": "a measured one from the Crystallography Open Database"}, "ground_state": {"method": "r²SCAN", "program": "dft", "energy_above_hull_meV_per_atom": 0, "magnetic_order": "none"}, "notes_on_the_results": {"notes": ["The same calculation in plain r²SCAN gives 179.96 eV. Part of that difference is the core's own, and alike in all of the element's crystals."]}, "run_times": {"this_property": ["HSE06 single point (6 atoms, 324 k-points): 1.7 min on 16 vCPUs (AMD EPYC).", "HSE06 ΔSCF core-level binding energy from a ground state and a spin-polarised core-hole run (54 atoms, 36 k-points): 1.9 h on 32 vCPUs (Intel Xeon).", "r²SCAN single point (6 atoms, 324 k-points): 8 s on 4 vCPUs (AMD EPYC).", "r²SCAN ΔSCF core-level binding energy from a ground state and a spin-polarised core-hole run (54 atoms, 36 k-points): 4.3 min on 16 vCPUs (AMD EPYC).", "Together these used 63 vCPU-hours."]}}